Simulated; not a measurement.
{"formula": "CsAgInF6", "space_group": "Imma", "property": "relaxed structure and formation energy", "method": {"name": "r²SCAN", "program": "dft", "known_error": "On oxides and halides in our tests, it missed measured formation enthalpies by 0.07 eV per atom and volumes by 1% on average. Its competing phases and elements may have used any of our builds. Put on one zero, their energies agreed within 0.13 meV per atom in nine of ten, but about one magnetic run in fifty ended in another state."}, "notes": ["DFT took every step of the relaxation. No distortion of lower symmetry was looked for, except any that an order of spins or orbitals brings, so the crystal may be unstable against one.", "The hull is built from a list of measured and predicted phases of these elements, in the same method. Most of those were relaxed by a learned potential and then loosely by DFT, which in a few left the potential's cell as it was.", "In our tests the cohesive energies of 22 transition metals missed by 0.4 eV per atom on average, and a compound carries its elements' errors in proportion.", "A label such as F1 counts that element's sites, in the structure's order.", "The formation energy is relative to bcc Cs, fcc Ag, tetragonal In and F₂ molecules.", "Our list of phases has no other structure of this formula, so none was compared.", "r²SCAN can choose the wrong magnetic order, or give one to a crystal that really has none."], "caution": "Some of these results are doubtful; see the notes after them.", "structure": {"cell": {"a": 7.544, "b": 8.098, "c": 11.085}, "sites": [["Cs", "4e", 0, 0.25, 0.6425], ["Ag", "4c", 0.25, 0.25, 0.25], ["In", "4a", 0, 0, 0], ["F", "4e", 0, 0.25, 0.3218], ["F", "4e", 0, 0.25, 0.9526], ["F", "16j", 0.196, 0.0272, 0.1278]], "relaxed_in": "r²SCAN", "before_relaxation": {"source": "a calculated one from the Materials Project", "space_group": "Imma", "cell": {"a": 7.803, "b": 8.115, "c": 11.568}, "sites": [["Cs", "4e", 0, 0.25, 0.6233], ["Ag", "4c", 0.25, 0.25, 0.25], ["In", "4a", 0, 0, 0], ["F", "4e", 0, 0.25, 0.3094], ["F", "4e", 0, 0.25, 0.9398], ["F", "16j", 0.1983, 0.0377, 0.1194]]}}, "values": {"formation_energy_eV_per_atom": -2.38, "energy_above_hull_meV_per_atom": 36, "cohesive_energy_eV_per_atom": 3.63, "band_gap_eV": 0.79, "gap_is_direct": false, "least_direct_gap_eV": 0.83, "density_g_per_cm3": 4.61, "volume_Å3_per_atom": 18.81, "magnetic_order": "antiferromagnetic", "kind_of_order_is_decided_in_this_method": true, "net_moment_μB_per_formula_unit": 0.0, "dimensions_of_bonding": 3, "is_polar": false, "nearest_neighbours_Å": {"Ag–F": 2.05, "In–F": 2.06, "Cs–F": 3.21}, "neighbours": {"Cs": "10 F at 3.21 to 3.70 Å [2 more F at 3.92 Å]", "Ag": "6 F (2 at 2.05 and 4 at 2.29 Å) [AgF₆ octahedron, uneven bonds, angles 76 to 104°]", "In": "6 F (4 at 2.06 and 2 at 2.09 Å) [InF₆ octahedron, angles 86 to 94°]", "F1": "2 Ag at 2.05 Å (134° apart) and 1 Cs at 3.56 Å", "F2": "2 In at 2.09 Å (151° apart) and 1 Cs at 3.44 Å", "F3": "1 In at 2.06 Å, 1 Ag at 2.29 Å (In–F–Ag 128°) and 2 Cs at 3.21 and 3.70 Å"}, "shortest_distances_of_other_pairs_Å": {"Ag–Ag": 3.77, "Ag–In": 3.92}, "lowest_mixture_of_other_formulas": [{"formula": "CsIn3F10", "space_group": "Pmma", "share_of_atoms": 0.518, "formation_energy_eV_per_atom": -2.885, "structure_is_by_analogy": true}, {"formula": "CsAgF3", "space_group": "I4/mcm", "share_of_atoms": 0.37, "formation_energy_eV_per_atom": -2.085, "structure_is_from": "the Materials Project"}, {"formula": "AgF2", "space_group": "Pbca", "share_of_atoms": 0.111, "formation_energy_eV_per_atom": -1.328, "structure_is_from": "the Materials Project"}], "energy_above_that_mixture_meV_per_atom": 36, "lower_form_from_a_second_start": {"space_group": "C2/c", "cell": {"a": 10.859, "b": 11.24, "c": 7.459, "beta": 131.98}, "sites": [["Cs", "4e", 0, 0.3606, 0.25], ["Ag", "4a", 0, 0, 0], ["In", "4c", 0.25, 0.25, 0], ["F", "4e", 0, 0.081, 0.25], ["F", "4e", 0, 0.6972, 0.25], ["F", "8f", 0.2102, 0.101, 0.1249], ["F", "8f", 0.2179, 0.1558, 0.7397]]}}, "notes_on_the_results": {"notes": ["Through its 6 F, Ag shares corners with 2 Ag (Ag–F–Ag 134°) and 4 In. Through its 6 F, In shares corners with 4 Ag and 2 In (In–F–In 151°). That count leaves out Cs.", "Started from a learned potential's guess instead, DFT relaxes the crystal into another form, with space group C2/c and 18.80 Å³ per atom, which is 5 meV per atom lower. That form is antiferromagnetic, with moments of up to 0.53 μB within atomic spheres.", "Neighbours in that form: Cs has 12 F at 3.02 to 3.79 Å [4 more F at 4.09 to 4.18 Å]. Ag has 6 F (2 at 2.08, 2 at 2.13 and 2 at 2.49 Å) [AgF₆ octahedron, uneven bonds, angles 76 to 104°]. In has 6 F (2 at 2.03 and 4 at 2.10 Å) [InF₆ octahedron, angles 85 to 95°]. F1 has 2 Ag at 2.08 Å (128° apart) and 1 Cs at 3.14 Å. F2 has 2 In at 2.10 Å (147° apart) and 3 Cs (1 at 3.78 and 2 at 3.79 Å). F3 has 1 In at 2.10 Å, 1 Ag at 2.13 Å (In–F–Ag 135°) and 2 Cs at 3.49 and 3.76 Å. F4 has 1 In at 2.03 Å, 1 Ag at 2.49 Å (In–F–Ag 122°) and 2 Cs at 3.02 and 3.56 Å. The shortest Ag–Ag distance is 3.73 Å and Ag–In 3.91 Å.", "The other values and the later notes are of the crystal, and not of that form.", "The band gap is indirect, from Γ to the zone-boundary point k = (0.5, 0, 0.5). The least direct gap lies at the zone-boundary point k = (0.5, 0, 0.5). Here k is in the reciprocal axes of the conventional cell.", "Without a U, the gap in r²SCAN of a compound with moments on an open d shell can be several times too narrow."]}, "run_times": {"relaxation_and_ground_state": ["The learned potential PET-MAD, first guess at the structure, which DFT may not use (18 atoms): 20 s on 4 vCPUs (AMD EPYC).", "r²SCAN single point, 11 runs (18 atoms): from 15 s (72 k-points, light settings) to 30 s (128 k-points) on 4 vCPUs (Intel Xeon), summing to 4.1 min.", "r²SCAN single point, 37 runs: from 9 s (18 atoms, 75 k-points, spin-polarised, light settings) to 59 s (36 atoms, 54 k-points, spin-polarised, light settings) on 16 vCPUs, summing to 15 min.", "r²SCAN relaxation, 14 runs: from 9 s (18 atoms, 5×5×5 k-mesh, 3 steps) to 2.6 min (36 atoms, 16 k-points, spin-polarised, 9 steps) on 16 vCPUs, summing to 13 min.", "r²SCAN single point with band energies, 3 runs (18 atoms, 5×5×5 k-mesh, spin-polarised): from 25 s (bands at 30 k-points) to 64 s (bands at 136 k-points) on 16 vCPUs (Intel Xeon), summing to 2.0 min.", "Together these used 8.1 vCPU-hours."]}}